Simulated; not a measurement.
{"formula": "Rb2Pb2Te2Se", "space_group": "C2/m", "property": "relaxed structure and formation energy", "method": {"name": "r²SCAN+rVV10", "program": "dft"}, "notes": ["A learned potential took the relaxation's first steps, and DFT finished it. No distortion of lower symmetry was looked for, except any that an order of spins or orbitals brings, so the crystal may be unstable against one.", "The values with spin–orbit coupling rest on a further run, with no atom moved. All the others leave it out. In our tests on four compounds of Pb, formation energies lay 0.12 eV per atom below measured enthalpies on average without the coupling, and 0.03 below with it.", "The hull is built from a list of measured and predicted phases of these elements, in the same method. Most of those were relaxed by a learned potential and then loosely by DFT, which in a few left the potential's cell as it was.", "Without spin–orbit coupling, which lowers free atoms of Tl, Pb, Bi and Po, the cohesive energy is too high.", "The formation energy is relative to bcc Rb, fcc Pb, trigonal Te and trigonal Se.", "Our list of phases has no other structure of this formula, so none was compared.", "Without spin–orbit coupling, the gap in r²SCAN+rVV10 of a compound of Pb, Bi or Po can be far wider than the real one, as it is in PbTe and Bi₂Te₃.", "With spin–orbit coupling a gap in r²SCAN+rVV10 is usually too narrow, so it needn't be nearer the real one than the gap without."], "structure": {"cell": {"a": 16.244, "b": 4.899, "c": 8.491, "beta": 119.54}, "sites": [["Rb", "4i", 0.4627, 0, 0.2376], ["Pb", "4i", 0.1949, 0, 0.2832], ["Te", "4i", 0.1583, 0, 0.6023], ["Se", "2a", 0, 0, 0]], "relaxed_in": "r²SCAN+rVV10", "before_relaxation": {"source": "a calculated one from the Alexandria database", "space_group": "C2/m", "cell": {"a": 16.505, "b": 4.951, "c": 8.884, "beta": 120.73}, "sites": [["Rb", "4i", 0.4602, 0, 0.2293], ["Pb", "4i", 0.1945, 0, 0.2924], ["Te", "4i", 0.1603, 0, 0.6043], ["Se", "2a", 0, 0, 0]]}}, "values": {"formation_energy_eV_per_atom": -0.784, "energy_above_hull_meV_per_atom": 76, "cohesive_energy_eV_per_atom": 3.01, "band_gap_eV": 1.12, "gap_is_direct": false, "least_direct_gap_eV": 1.22, "density_g_per_cm3": 5.19, "volume_Å3_per_atom": 41.99, "magnetic_order": "none", "formation_energy_with_spin_orbit_eV_per_atom": -0.744, "band_gap_with_spin_orbit_eV": 0.61, "least_direct_gap_with_spin_orbit_eV": 0.8, "dimensions_of_bonding": 3, "is_polar": false, "nearest_neighbours_Å": {"Pb–Se": 2.88, "Pb–Te": 3.05, "Rb–Se": 3.41}, "neighbours": {"Rb": "2 Se at 3.41 Å (92° apart), 4 Te (2 at 3.79 and 2 at 4.00 Å) and 1 Rb at 4.00 Å [distorted RbSe₂Te₄ trigonal prism]", "Pb": "1 Se at 2.88 Å and 3 Te (1 at 3.05 and 2 at 3.22 Å) [PbSeTe₃, with angles of 97, 99, 100 and 127°]", "Te": "3 Pb (1 at 3.05 and 2 at 3.22 Å) and 4 Rb (2 at 3.79 and 2 at 4.00 Å)", "Se": "2 Pb at 2.88 Å (180° apart) and 4 Rb at 3.41 Å"}, "lowest_mixture_of_other_formulas": [{"formula": "Rb6PbTe4", "space_group": "P6_3mc", "share_of_atoms": 0.524, "formation_energy_eV_per_atom": -1.098, "structure_is_by_analogy": true}, {"formula": "PbSe", "space_group": "Fm-3m", "share_of_atoms": 0.286, "formation_energy_eV_per_atom": -0.669, "structure_is_from": "the Materials Project"}, {"formula": "PbTe", "space_group": "Fm-3m", "share_of_atoms": 0.191, "formation_energy_eV_per_atom": -0.489, "structure_is_from": "the Materials Project"}], "energy_above_that_mixture_meV_per_atom": 76}, "notes_on_the_results": {"notes": ["Through its 3 Te and 1 Se, Pb shares edges with 2 Pb, and corners with 3 Pb (Pb–Te/Se–Pb 99 to 180°). That count leaves out Rb.", "No moments survive from a start with parallel spins.", "The band gap is indirect, from a point near k = (1, 0.11, 0) to the zone-boundary point k = (0, 0, 0.5). The least direct gap lies at the zone-boundary point k = (1, 0, 0). Here k is in the reciprocal axes of the conventional cell."], "on_the_method": {"known_error": "On compounds with a large volume per atom in our tests, it missed measured formation enthalpies by 0.06 eV per atom and volumes by 1.7% on average. Its competing phases and elements may have used any of our builds. Put on one zero, their energies agreed within 0.13 meV per atom in nine of ten, but about one magnetic run in fifty ended in another state."}}, "run_times": {"relaxation_and_ground_state": ["The learned potential PET-MAD, first guess at the structure, which DFT may not use (7 atoms): 9 s on 4 vCPUs (AMD EPYC).", "r²SCAN+rVV10 single point, 2 runs (7 atoms): 6 s (24 k-points) and 12 s (36 k-points, spin-polarised) on 4 vCPUs (Intel Xeon).", "r²SCAN+rVV10 relaxation (7 atoms, 36 k-points, 9 steps): 29 s on 4 vCPUs (Intel Xeon).", "r²SCAN+rVV10 relaxation (7 atoms, 135 k-points, 4 steps): 9 s on 16 vCPUs (Intel Xeon).", "r²SCAN+rVV10 single point with band energies (7 atoms, 36 k-points, bands at 87 k-points): 7 s on 16 vCPUs (Intel Xeon).", "r²SCAN+rVV10 single point with band energies (7 atoms, 36 k-points, bands at 44 k-points): 17 s on 4 vCPUs (Intel Xeon).", "r²SCAN+rVV10+SOC single point with band energies, 2 runs (7 atoms, 24 k-points): 8 s (with a search for the band edges over many further k-points) and 12 s (bands at 12 k-points) on 16 vCPUs (Intel Xeon).", "Together these used 14 vCPU-minutes."]}}